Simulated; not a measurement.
{"property": "core-level binding energies and their shifts (XPS)", "surface": "α-cristobalite SiO₂(101) with 4.9 single silanols per nm²", "species": "What this step leaves on the surface.", "step": "Co-reactant's ligand exchange, on α-cristobalite SiO₂(101) with 4.9 single silanols per nm²: first HfCl₄ binds at O–H and loses Cl as HCl; and in this step glycol replaces the grafted group's Cl with OCH₂CH₂OH, releasing HCl", "equation": "O–HfCl₃* + glycol → O–HfCl₂(OCH₂CH₂OH)* + HCl", "notation": "A star marks what is bound to the surface. The atoms before a grafted atom count the surface's hydrogens that its ligands have taken, and it may be bonded to more.", "molecules": ["HfCl₄, hafnium tetrachloride", "glycol, ethylene glycol", "HCl, hydrogen chloride"], "structure_from": "r²SCAN+rVV10 in our DFT code relaxed it, after a search with a learned potential. In that functional the step's energy is -0.69 eV, where a negative one is downhill. That doesn't show that the step occurs, and the product may have lower forms.", "series": ["Core levels after a step on α-cristobalite SiO₂(101) with 4.9 single silanols per nm²: first MCl₄ binds at O–H and loses Cl as HCl; and in this step glycol replaces the grafted group's Cl with OCH₂CH₂OH, releasing HCl, changing the central atom M", "Core levels after a step on α-cristobalite SiO₂(101) with 4.9 single silanols per nm²: first HfL₄ binds at O–H and loses L as HL; and in this step glycol replaces the grafted group's L with OCH₂CH₂OH, releasing HL, changing the ligand L", "Core levels after a step on α-cristobalite SiO₂(101) with 4.9 single silanols per nm²: first HfCl₄ binds at O–H and loses Cl as HCl; and in this step HY replaces the grafted group's Cl with Y, releasing HCl, changing the molecule HY"], "slab": "The slab was cut from the bulk crystal, with two sheets of tetrahedra. Its lowest layers are held at the bulk's places, and their cut bonds are capped with H. Its top was annealed with the learned potential PET-MAD-S 1.6, and r²SCAN+rVV10 then chose among several forms. Here its cell has 66 O, 32 Si, 20 H, Hf, 2 Cl and 2 C in all, on 1.63 nm², which makes 0.61 of the added species per nm².", "definition": "A binding energy is the energy that takes one electron out of that atom's core shell, with the other electrons relaxed and the nuclei held, as in the main line of an X-ray photoelectron spectrum (XPS). It counts from the clean face's vacuum level, with the substrate's own lines held where they are on the clean face, as spectra are aligned in practice. A measured spectrum counts from the sample's Fermi level, and so lies several eV lower, so it's the distances between the lines here, the substrate's included, that compare with one. A shift is this line less the other, so that a positive one is a higher binding energy. Its initial-state part is the change in the depth of the shell's Kohn–Sham level without a hole, and its final-state part is the rest, which is negative where the hole is better screened. Satellites, multiplets and vibrations are left out.", "method": "Plane-wave PAW DFT in VASP 6.6.1, in r²SCAN, HSE06 and PBEsol, all on that one structure, with a cutoff of 450 eV, real-space projectors, Gaussian smearing of 0.05 eV, the Γ point, and the Coulomb kernel cut off across the vacuum. The PAW files are O, Si_GW, H, Hf_sv_GW, Cl_GW and C. Each energy is the difference of two self-consistent total energies, with and without the hole (ΔSCF). The hole is spherical and has no spin, and the rest of the core is frozen. The runs have no spin. The electron leaves the slab. Our own classical correction turns the thin slab, with a hole in every cell, into a thick solid with one hole. It treats the hole as a charge in a layered dielectric (after Komsa and Pasquarello, Phys. Rev. Lett. 110, 095505, 2013), whose permittivity is the slab's own answer to a field in r²SCAN. With a hole the bands' fillings are held, with few or no empty bands, so VASP's warnings of too few bands and of their order are expected. The energy is minimised until a step gains under 3 meV, or for at most 16 steps (twice, if those still gain over 30), in PBEsol from the ground state's orbitals, and then in each other functional from the last one's. That aims at the state which grows out of the ground state, though where the hole pulls an empty level down, electrons can drift into it. Charges are Bader's, from critic2, and count the hole's own. They're only a rough guide to a shift, since a hole makes its atom's basin swell, and the border between two atoms of one element moves easily. So a species' gain of Bader electrons overstates what the hole draws from the slab, most of all where its atom is bonded to the surface. A bond here is a distance within about 0.4 Å of the sum of two covalent radii.", "scale": "The calculation gives only differences, so each functional is made to match one measured line of each element, which no shift depends on: Hf 4f7/2 at 14.2 eV from the Fermi level in hafnium (as given by the X-Ray Data Booklet), with HSE06 made to match r²SCAN on HfCl4 gas instead; Cl 2p3/2 at 207.39 eV in HCl gas (as given by Beach, 1985); O 1s at 539.9 eV in H2O gas (as given by Ozaki et al., 2016); C 1s at 290.84 eV in CH4 gas (as given by Wang and Chong, 2025); Si 2p3/2 at 107.1 eV in SiH4 gas (our estimate from the 107.3 eV that Ozaki et al., 2016 give for Si 2p, which we take for the doublet's centre). ", "known_errors": "Our lab check was on OH, water and small molecules on oxides, half of them on TiO₂. r²SCAN missed 14 measured shifts between two lines of one element in one sample by 0.30 eV on average, or 11% of their mean size (HSE06 by 0.31 eV and PBEsol by 0.29 eV), and by 1.1 at most, and had the right sign in 14 of the 14 of 0.2 eV or more. It missed 4 distances between lines of unlike elements by 0.34 eV on average, or 0.16% (HSE06 by 0.26 eV and PBEsol by 0.53 eV), and by 0.5 at most. That met our own marks. It had no case like this one, with such a species on this sort of substrate, so these values' errors may be larger. A transition metal's own line in a compound is less sure: r²SCAN missed 6 measured shifts of Ti, Cr, Fe and Co between gases by 0.45 eV on average, or 18% (HSE06 by 0.30 eV). The scale of Hf is set in a metallic crystal, and carries over to other materials less well. On such scales r²SCAN's binding energies of gases were off from measurements by -0.1 to +0.1 eV for Sn, -1.2 to -0.3 eV for Ti, -1.1 to -0.3 eV for Cr, +0.3 to +0.4 eV for Fe and +0.2 to +0.9 eV for Co (at most 0.3%), and no other element was tested. A distance between such a line and another element's has that error too, and shifts between like compounds should be surer. On the molecules by which we chose the PAW files, r²SCAN's shifts differed on average from those of all-electron PySCF, whose whole core relaxes, by 0.04 eV for Hf (2%; 3 molecules; 0.25 eV in the final-state part alone), 0.09 eV for Cl (3%; 7 molecules; 0.03 eV in the final-state part alone), 0.03 eV for O (2%; 8 molecules; 0.05 eV in the final-state part alone), 0.05 eV for C (1%; 10 molecules; 0.03 eV in the final-state part alone) and 0.18 eV for Si (7%; 6 molecules; 0.11 eV in the final-state part alone). In tests on a few insulators and semiconductors, a line moved by 0.03 eV on average and 0.16 at most with the holes twice as far apart, at the same coverage (21 holes, in PBEsol); by 0.03 eV on average and 0.10 at most with a thicker slab (9 holes, in PBEsol); by 0.01 eV on average and 0.08 at most with a finer k-mesh (15 holes, in PBEsol); by 0.03 eV on average and 0.13 at most with a cutoff of 600 eV and exact projectors (9 holes, in r²SCAN). Between our thin slabs of one compound, the distance of the substrate's own lines from each other varies by up to about 0.4 eV (0.7 in SrTiO₃). No shift of a surface species from a free molecule was checked against measurements, and such a one also has the error of the face's vacuum level. The lines are for this coverage, and include the field of the species in the other cells. In three PBEsol tests outside metals, a quarter of the coverage moved a line by 0.14 to 0.37 eV, or 14 to 27% of the species' change to the vacuum level. A line also depends on its structure: bonds 0.02 Å shorter moved one molecule's Hf 4f by 0.22 eV.", "substrate": {"about": "Its own lines are of a hole on one atom near the clean slab's middle, which is only 4 Å under its outermost atoms, moved by their initial-state shifts to the mean of that element's atoms there.", "binding_energy_eV": {"Si 2p3/2": {"r²SCAN": 108.64, "HSE06": 108.69, "PBEsol": 108.4}, "O 1s": {"r²SCAN": 537.97, "HSE06": 537.95, "PBEsol": 537.94}}, "electronic_permittivity_in_the_slab's_middle_in_r²SCAN": 2.2, "change_of_the_vacuum_level_from_the_clean_face's_in_r²SCAN_eV": -0.45}, "lines": [{"line": "Hf 4f7/2", "atom": "Hf1", "which_is": "Hf in C2H5Cl2HfO2, bonded to 2 O and 2 Cl, and to 2 O of the surface", "atoms_like_it_with_itself": 1, "bond_lengths_ang": {"O": [1.98, 2.32], "Cl": [2.36, 2.45], "surface O": [1.94, 2.35]}, "height_over_the_clean_face's_outermost_heavy_atom_ang": 1.3, "binding_energy_eV": {"r²SCAN": 22.94, "HSE06": 22.97, "PBEsol": 22.53}, "shifts": [{"from": "free HfCl4's Hf bonded to 4 Cl", "eV": {"r²SCAN": -1.33, "HSE06": -1.29, "PBEsol": -1.36}, "initial-state_part_in_r²SCAN_eV": -0.75, "final-state_part_in_r²SCAN_eV": -0.58}], "in_r²SCAN": {"bader_charge_without_and_with_the_hole_e": [2.56, 2.65], "species'_gain_of_bader_electrons_with_the_hole": 0.29, "correction_for_the_hole's_images_already_included_eV": 2.21}}, {"line": "Cl 2p3/2", "atom": "Cl2", "which_is": "Cl in C2H5Cl2HfO2, bonded to Hf", "atoms_like_it_with_itself": 2, "bond_lengths_ang": {"Hf": [2.36]}, "height_over_the_clean_face's_outermost_heavy_atom_ang": 3.0, "binding_energy_eV": {"r²SCAN": 204.61, "HSE06": 204.64, "PBEsol": 204.62}, "shifts": [{"from": "free HfCl4's Cl bonded to Hf", "eV": {"r²SCAN": -1.52, "HSE06": -1.51, "PBEsol": -1.52}, "initial-state_part_in_r²SCAN_eV": -0.96, "final-state_part_in_r²SCAN_eV": -0.56}], "in_r²SCAN": {"bader_charge_without_and_with_the_hole_e": [-0.65, 0.09], "species'_gain_of_bader_electrons_with_the_hole": 0.14, "range_of_the_like_atoms'_initial-state_shifts_from_this_one_eV": [0.0, 0.25], "correction_for_the_hole's_images_already_included_eV": 2.31}}, {"line": "O 1s", "atom": "O3", "which_is": "O in C2H5Cl2HfO2, bonded to C and Hf", "atoms_like_it_with_itself": 1, "bond_lengths_ang": {"C": [1.41], "Hf": [1.98]}, "hydrogen_bonds": ["accepted from O, 1.67 Å from the H"], "height_over_the_clean_face's_outermost_heavy_atom_ang": 1.1, "binding_energy_eV": {"r²SCAN": 537.47, "HSE06": 537.45, "PBEsol": 537.58}, "shifts": [{"from": "the substrate's own line", "eV": {"r²SCAN": -0.5, "HSE06": -0.5, "PBEsol": -0.36}, "initial-state_part_in_r²SCAN_eV": 0.06, "final-state_part_in_r²SCAN_eV": -0.56}, {"from": "free glycol's O bonded to H and C (the mean of 2 such atoms, at 538.90 eV in r²SCAN, which lie from 538.63 to 539.17)", "eV": {"r²SCAN": -1.43, "HSE06": -1.45, "PBEsol": -1.39}, "initial-state_part_in_r²SCAN_eV": 0.66, "final-state_part_in_r²SCAN_eV": -2.09}], "in_r²SCAN": {"bader_charge_without_and_with_the_hole_e": [-1.19, -0.7], "species'_gain_of_bader_electrons_with_the_hole": 0.15, "correction_for_the_hole's_images_already_included_eV": 2.21}}, {"line": "C 1s", "atom": "C4", "which_is": "C in C2H5Cl2HfO2, bonded to 2 H, O and C", "atoms_like_it_with_itself": 2, "bond_lengths_ang": {"H": [1.09, 1.1], "O": [1.41], "C": [1.51]}, "height_over_the_clean_face's_outermost_heavy_atom_ang": 1.7, "binding_energy_eV": {"r²SCAN": 292.56, "HSE06": 292.6, "PBEsol": 292.5}, "shifts": [{"from": "free glycol's C bonded to 2 H, O and C (the mean of 2 such atoms, at 292.41 eV in r²SCAN, which lie from 292.30 to 292.51)", "eV": {"r²SCAN": 0.15, "HSE06": 0.16, "PBEsol": 0.08}, "initial-state_part_in_r²SCAN_eV": 1.18, "final-state_part_in_r²SCAN_eV": -1.03}], "in_r²SCAN": {"bader_charge_without_and_with_the_hole_e": [0.55, -0.56], "species'_gain_of_bader_electrons_with_the_hole": 0.1, "range_of_the_like_atoms'_initial-state_shifts_from_this_one_eV": [0.0, 0.34], "correction_for_the_hole's_images_already_included_eV": 2.25}}, {"line": "O 1s", "atom": "O5", "which_is": "O in C2H5Cl2HfO2, bonded to H, C and Hf", "atoms_like_it_with_itself": 1, "bond_lengths_ang": {"H": [0.96], "C": [1.45], "Hf": [2.32]}, "height_over_the_clean_face's_outermost_heavy_atom_ang": 2.8, "binding_energy_eV": {"r²SCAN": 540.26, "HSE06": 540.28, "PBEsol": 540.24}, "shifts": [{"from": "the substrate's own line", "eV": {"r²SCAN": 2.29, "HSE06": 2.33, "PBEsol": 2.29}, "initial-state_part_in_r²SCAN_eV": 1.86, "final-state_part_in_r²SCAN_eV": 0.43}, {"from": "free glycol's O bonded to H and C (the mean of 2 such atoms, at 538.90 eV in r²SCAN, which lie from 538.63 to 539.17)", "eV": {"r²SCAN": 1.36, "HSE06": 1.38, "PBEsol": 1.27}, "initial-state_part_in_r²SCAN_eV": 2.45, "final-state_part_in_r²SCAN_eV": -1.09}], "in_r²SCAN": {"bader_charge_without_and_with_the_hole_e": [-1.19, null], "species'_gain_of_bader_electrons_with_the_hole": 0.13, "correction_for_the_hole's_images_already_included_eV": 2.32}}, {"line": "O 1s", "atom": "O6", "which_is": "surface O bonded to H and Si, and to Hf of the species", "atoms_like_it_with_itself": 1, "bond_lengths_ang": {"H": [0.97], "Si": [1.68], "species Hf": [2.35]}, "height_over_the_clean_face's_outermost_heavy_atom_ang": 0.0, "binding_energy_eV": {"r²SCAN": 539.58, "HSE06": 539.59, "PBEsol": 539.46}, "shifts": [{"from": "the substrate's own line", "eV": {"r²SCAN": 1.61, "HSE06": 1.64, "PBEsol": 1.52}, "initial-state_part_in_r²SCAN_eV": 1.45, "final-state_part_in_r²SCAN_eV": 0.16}], "in_r²SCAN": {"bader_charge_without_and_with_the_hole_e": [-1.45, -0.89], "correction_for_the_hole's_images_already_included_eV": 2.1}}, {"line": "O 1s", "atom": "O7", "which_is": "surface O bonded to Si, and to Hf of the species", "atoms_like_it_with_itself": 1, "bond_lengths_ang": {"Si": [1.61], "species Hf": [1.94]}, "height_over_the_clean_face's_outermost_heavy_atom_ang": -0.3, "binding_energy_eV": {"r²SCAN": 537.05, "HSE06": 537.04, "PBEsol": 537.07}, "shifts": [{"from": "the substrate's own line", "eV": {"r²SCAN": -0.92, "HSE06": -0.92, "PBEsol": -0.87}, "initial-state_part_in_r²SCAN_eV": -0.28, "final-state_part_in_r²SCAN_eV": -0.64}], "in_r²SCAN": {"bader_charge_without_and_with_the_hole_e": [-1.44, -0.82], "correction_for_the_hole's_images_already_included_eV": 2.1}}], "agreement_of_the_functionals": {"shifts_whose_sign_they_agree_on": 8, "shifts_whose_sign_they_disagree_on": 0, "other_shifts_within_0.1_eV_of_zero_in_one_or_more": 1, "their_mean_span": "0.08 eV, or 6% of the shifts' mean size"}, "clean_face's_top_atoms'_binding_energies_in_r²SCAN_eV": ["O bonded to H and Si, 0.3 Å deep: 538.52", "O bonded to 2 Si, 1.3 Å deep: 538.13", "O bonded to 2 Si, 1.9 Å deep: 538.04", "O bonded to 2 Si, 2.9 Å deep: 537.98"], "structure": {"about": "In Å, with z along the outward normal. The atoms with lines are numbered, and the rest of the species and the slab's nearest atoms follow.", "cell_ang": [[12.857, 0.0, 0.0], [-2.052, 12.692, 0.0], [0.0, 0.0, 22.0]], "atoms": ["Hf1 0.00 0.00 0.00", "Cl2 -1.65 0.09 1.68", "O3 0.24 1.96 -0.20", "C4 1.24 2.73 0.43", "O5 1.58 0.71 1.55", "O6 1.98 -0.02 -1.27", "O7 -1.09 -0.38 -1.56", "Cl 0.92 -2.15 0.71", "C 1.49 2.14 1.80", "H 0.93 3.77 0.51", "H 2.16 2.69 -0.18", "H 0.63 2.32 2.46", "H 2.41 2.50 2.25", "H 1.65 0.21 2.37", "H 2.48 -0.83 -1.07", "Si -1.44 -0.96 -3.03", "H -1.10 2.79 -0.75", "Si 2.34 0.70 -2.73", "H 1.86 -3.36 -0.96", "O 1.03 1.56 -3.07", "O -0.62 -2.34 -3.22", "O -0.95 0.13 -4.13", "O 2.55 -0.48 -3.81", "O -1.81 3.30 -1.20", "O 3.63 1.66 -2.59", "O -2.99 -1.32 -3.28", "O 2.51 -3.38 -1.67", "Si -0.18 1.56 -4.14", "O -0.13 4.89 -2.57", "Si -1.43 3.92 -2.64"]}, "run_times": ["the ground state of a slab in VASP, in PBEsol and then r²SCAN and then HSE06, with its answer to a field (123 atoms): 1,971 s on 16 vCPUs (AMD EPYC).", "a core hole of a slab in VASP, in PBEsol and then r²SCAN and then HSE06, 7 runs (123 atoms): 891 to 1,178 s each on 16 vCPUs (AMD EPYC)."]}